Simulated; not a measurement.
{"formula": "Ni2B", "space_group": "I4/mcm", "property": "surface energy and work function", "of": {"face": "(1 1 0)", "termination": "half a plane of Ni, with Ni at 1.18 Å beneath it as cut"}, "method": {"name": "r²SCAN on a slab", "program": "dft", "known_error": "In our r²SCAN tests, work functions were 0.2 eV too low on average and up to 0.7 (37 faces of 16 crystals), and five elements' mean surface energies within 21% of measurement; compounds' are untested."}, "notes": ["The slab has no spin, so any moment that Ni would take up at the face is left out.", "The surface stress is rough: in our test on one face of a metal, it went from 0.8 to 1.9 N/m with the mesh and the thickness.", "The cut leaves half of one plane on each side, and a face that ends in a whole plane can have very different values.", "The cut breaks 68.1 Ni–Ni (2.35 to 2.69 Å) and 27.2 Ni–B (2.11 Å) bonds per nm², for the two new faces together.", "The slab is bare and stoichiometric. A learned potential (PET-OMat) chose its cut and starting positions, from which r²SCAN relaxed it. A reconstruction may have been missed, and no other thickness was tried."], "caution": "The crystal's structure or ground state is in some doubt; see the notes after the results.", "structure": {"cell": {"a": 4.927, "c": 4.215}, "sites": [["Ni", "8h", 0.169, 0.669, 0], ["B", "4a", 0, 0, 0.25]], "relaxed_in": "r²SCAN", "starting_structure": "a measured one from the Crystallography Open Database", "slab": {"atoms": 48, "thickness_A": 13.9, "surface_cell": {"a": 4.07, "b": 7.22, "gamma": 92.3}}}, "values": {"surface_energy_J_per_m2": 2.73, "work_function_eV": 4.52, "tensile_surface_stress_averaged_over_directions_N_per_m": 2.5, "outer_atoms_move_out_from_slab_middle_A": {"Ni": -0.24}}, "ground_state": {"method": "r²SCAN", "program": "dft", "energy_above_hull_meV_per_atom": 0, "magnetic_order": "none"}, "notes_on_the_results": {"notes": ["Another cut of this face gives 2.65 J/m², as the mean of its two sides.", "The remaining notes are on the crystal's structure and ground state.", "Learned potentials relaxed some other structures of this formula and put them higher, and DFT didn't calculate them, so one may still be lower."]}, "run_times": {"this_property": ["The learned potential PET-OMat, first guess at the structure, which DFT may not use (6 atoms): 10 s on 4 vCPUs (AMD EPYC).", "The learned potential PET-OMat, screening and relaxations of candidate slabs, 3 runs (at most 112 atoms): from 44 s (1 face) to 2.3 min (13 faces) on 16 vCPUs, summing to 3.9 min.", "r²SCAN relaxation in a fixed cell, 4 runs (cell with vacuum): from 63 s (24 atoms, 81 k-points, 4 steps) to 5.2 min (48 atoms, 45 k-points, 5 steps) on 16 vCPUs (AMD EPYC), summing to 11 min.", "r²SCAN single point, 5 runs: from 52 s (24 atoms, 196 k-points, cell with vacuum) to 1.9 min (30 atoms, 196 k-points, cell with vacuum) on 16 vCPUs, summing to 6.9 min.", "r²SCAN single point, 3 runs (6 atoms): from 31 s (3,724 k-points) to 2.4 min (4,284 k-points) on 4 vCPUs, summing to 3.4 min.", "Together these used 6.1 vCPU-hours.", "These runs were for 4 cuts of its faces together."]}}